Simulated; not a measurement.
{"formula": "Hf6IrSn2", "space_group": "P-62m", "property": "Mössbauer parameters", "of": {"nucleus": "119Sn"}, "method": {"name": "r²SCAN", "program": "dft", "known_error": "In our tests its isomer shifts missed 27 measured ones by 0.12 mm/s on average, and its splittings were typically a quarter off, and too large for tin(II)."}, "notes": ["The parameters are for atoms at rest. Velocities are for the γ ray of 23.87 keV. The splitting has the sign of eQVzz, for the excited level's tabulated quadrupole moment Q of −132 mb (Stone, IAEA, INDC(NDS)-0833, 2021).", "The isomer shift is against CaSnO₃ or SnO₂, from the density at the nucleus by a straight line that is fitted to the measured shifts of 27 sites. How well it ranks similar crystals hasn't been tested.", "Spin–orbit coupling is left out, which can move the gradients at and beside Hf, Ir and Sn. In our tests it moved some heavy elements' by next to nothing, and Bi's in Bi₂Se₃ by over half."], "structure": {"cell": {"a": 7.985, "c": 3.453}, "sites": [["Hf", "3f", 0.3942, 0, 0], ["Hf", "3g", 0.7474, 0, 0.5], ["Ir", "1a", 0, 0, 0], ["Sn", "2d", "1/3", "2/3", 0.5]], "relaxed_in": "r²SCAN", "starting_structure": "a calculated one from the Alexandria database"}, "values": {"sites": {"Sn": {"isomer_shift_mm_per_s": 1.65, "quadrupole_splitting_mm_per_s": -1.27, "Vzz_1e21_V_per_m2": 15.3, "asymmetry": 0, "Vzz_axis": "along c"}}}, "ground_state": {"method": "r²SCAN", "program": "dft", "energy_above_hull_meV_per_atom": 0, "magnetic_order": "none"}, "notes_on_the_results": {"notes": ["By Löwdin's projections, Sn's valence shell holds 1.28 s and 3.12 p electrons, of which the p orbital along the axis of Vzz holds 0.91 electrons, and the two across it 1.10 each on average. These counts move charge from anions to cations, so they compare only between sites with like neighbours, and to about 0.03 electron. In our tests an imbalance of under 0.2 electron followed the gradient poorly. In a few test crystals an s electron was worth about +3.6 mm/s of shift, and a p electron −0.4."]}, "run_times": {"this_property": ["r²SCAN single point with electric field gradients (9 atoms, 2,904 k-points): 44 s on 16 vCPUs (AMD EPYC).", "r²SCAN single point with electric field gradients (9 atoms, 1,152 k-points): 45 s on 4 vCPUs (AMD EPYC).", "r²SCAN single point (9 atoms, 686 k-points): 59 s on 4 vCPUs (AMD EPYC).", "Together these used 19 vCPU-minutes."]}}